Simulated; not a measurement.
{"material": "amorphous SiO₂/largely crystalline HfO₂ with an oxide layer of 75% Y and 25% Eu", "family": "dipole layers between amorphous silica and largely crystalline hafnia", "design": {"dopant": "Y", "codopant": "Eu", "share": 25}, "added_cations_1e14_per_cm2": {"Eu": 1.81, "Y": 5.44}, "method": "Learned potentials made this structure. NEP89 quenched the two films, and PET-MAD relaxed them, and then, with every mass set to 25 u, melted the middle of the stack at 5000 K, held it at 3200 K for 4.5 ps, cooled it to 1400 K in 9 ps and then to 100 K, and relaxed it. r²SCAN in VASP at 420 eV (PAW, Γ point, dipole correction) then relaxed it for up to 12 steps, towards 0.12 eV/Å. Atoms tagged 0 stayed where the potentials put them, and those tagged 2 moved as one body. A threshold shift is the vacuum step of a blank, which is the same stack with a layer of HfO₂, less this stack's. The learned potential is poor for open 4f shells, so it melted Y in place of Eu, and only the DFT relaxation tells the two apart. There Eu is trivalent, with its 4f electrons held in the core, so their levels are left out of the gap. Our DFT code has no PAW file of Eu, Gd or Yb with 4f in the core, so VASP calculated these cells. The undoped ones are our DFT code's.", "check_against_measurements": "This method missed its check: for six elements, differences between mean shifts were 0.32 V off, where 0.25 was allowed and predicting no change gives 0.44. That supports a large change's direction, and not its size. The other quantities are unchecked. No measured shift was compared for Eu. Measured with Y alone, in other stacks: −0.14 V for 0.1 nm of its oxide, and −0.22 V for 0.7 nm (Zheng et al., IEEE Transactions on Electron Devices, 2022).", "limits": "There is no silicon channel, gate metal or fixed charge, and the layer was put at the interface by hand. The potentials have no explicit long-range electrostatics. PET-MAD's energies favour large dipoles more than r²SCAN's do, so it probably exaggerates differences between layers. The slab's free faces can set its gap. The melt's height is fixed by an assumed volume for each oxide, which the added thickness mostly repeats.", "note": "This is one small glass. Its step scatters from glass to glass by 0.6 to 1.2 V, depending on the layer, so only the mean of many is a prediction. A state's shares are of its weight inside VASP's PAW spheres, and another division would give other shares.", "zero_of_the_shifts": "The blank only adds HfO₂ to HfO₂, which should shift nothing, yet its vacuum step lies 0.26 ± 0.05 V from that of the stack with no layer, for an unknown cause. So the zero of these shifts is unsure by about that much, and those from the blank were mostly more negative than the measured ones.", "threshold_shift_of_all_cells_V": {"mean": -0.601, "standard_error": 0.073, "cells": 128, "mean_from_the_stack_with_no_layer": -0.336}, "r2SCAN": {"vacuum_step_hafnia_less_silica_eV": -1.741, "slab_gap_eV": 3.904, "highest_filled_state_shares": {"O": 0.92, "Si": 0.01, "Hf": 0.0, "Eu": 0.01, "Y": 0.06}, "lowest_empty_state_shares": {"O": 0.15, "Si": 0.0, "Hf": 0.85, "Eu": 0.0, "Y": 0.0}, "threshold_shift_V": 0.149, "largest_force_left_eV_per_angstrom": 0.297, "dopants": {"Eu": {"effective_coordination_number": 5.0, "oxygen_bond_angstrom": 2.317, "share_of_its_oxygens_on_Si": 0.1, "share_of_its_oxygens_on_Hf": 0.8}, "Y": {"effective_coordination_number": 4.9, "oxygen_bond_angstrom": 2.245, "share_of_its_oxygens_on_Si": 0.38, "share_of_its_oxygens_on_Hf": 0.58}}, "Si_O_Si_bridges": 43, "oxygens_on_one_Si": 10, "O_O_bonds": 0}, "structure_from_the_learned_potentials": {"cell_angstrom": [10.5, 10.5, 29.0], "elements": "O O O Si O Si O Si O O O Si Si O Si O Si O O Si O O O Si Si O O O Si Si O Si O Si O Si O Si O Si O O Si O Si O O O O Si O O O O O O O O O O Si O Si O Si O O O O O Si O O O O O Hf O Hf Hf Hf Hf O O O O Hf O O Hf O O Hf O O Hf O O Hf O O O Hf O O O O Hf O Hf Hf O O O Hf O Hf O Hf O Hf O O Hf O O O O O O O O O O Hf Hf O Hf O Hf O O Hf O O Eu Y O Eu O Y O O O Y O O O O Y Y O O Y", "tags": "00010110010111000001011011011100011010101001101101001010110000110101000111112111221121212222221222112111212122122211121211122221211211212212211211111111111111111111", "positions_angstrom": [[5.747, 2.725, 7.541], [1.735, 3.892, 5.572], [0.318, 4.396, 7.719], [6.208, 3.132, 9.033], [6.294, 5.914, 7.401], [3.575, 4.479, 10.318], [0.39, 4.376, 10.438], [0.259, 4.372, 6.092], [9.318, 0.576, 5.311], [5.662, 5.46, 12.38], [5.131, 6.697, 5.305], [9.968, 8.863, 11.534], [1.066, 4.906, 9.063], [10.008, 10.38, 12.144], [8.843, 1.992, 5.971], [10.344, 5.91, 5.688], [7.461, 5.685, 8.503], [9.013, 8.357, 5.951], [1.593, 8.544, 7.675], [6.899, 8.944, 10.878], [6.5, 4.325, 5.35], [5.779, 8.967, 9.654], [7.133, 3.702, 15.044], [5.953, 2.95, 5.952], [1.57, 8.059, 9.24], [10.314, 8.011, 12.852], [3.918, 0.04, 8.538], [1.164, 6.516, 9.109], [0.119, 1.848, 16.53], [4.323, 8.97, 8.881], [9.634, 3.344, 5.481], [9.035, 6.769, 6.153], [1.346, 0.962, 8.343], [1.135, 3.752, 11.785], [2.771, 3.739, 11.57], [6.416, 5.857, 5.772], [0.548, 8.724, 10.303], [2.049, 9.017, 6.192], [6.703, 1.85, 9.894], [10.226, 0.905, 8.374], [8.255, 5.602, 12.367], [4.352, 7.884, 7.644], [3.193, 3.701, 6.3], [2.554, 4.301, 9.065], [6.955, 6.122, 11.644], [0.735, 9.336, 5.335], [7.119, 6.269, 9.985], [6.431, 7.74, 11.876], [9.304, 1.963, 7.54], [6.911, 1.546, 11.462], [8.743, 6.346, 7.725], [9.842, 10.011, 7.647], [0.614, 4.433, 13.118], [4.4, 3.028, 5.387], [8.501, 8.738, 10.73], [3.531, 5.275, 6.782], [4.987, 3.79, 9.862], [0.615, 2.196, 11.836], [7.236, 1.981, 5.636], [2.794, 10.474, 6.3], [9.833, 9.723, 6.047], [7.792, 6.409, 5.197], [9.854, 1.311, 11.444], [8.426, 1.983, 11.933], [3.943, 6.858, 6.408], [9.712, 1.044, 9.869], [7.516, 4.09, 8.82], [0.58, 5.197, 18.325], [2.828, 7.73, 5.594], [3.059, 2.506, 7.423], [2.815, 0.906, 7.652], [6.681, 10.382, 11.659], [0.142, 8.036, 17.898], [5.694, 2.709, 20.048], [2.175, 2.738, 20.133], [9.625, 2.735, 15.639], [0.467, 5.621, 23.372], [9.491, 6.153, 15.288], [9.316, 4.164, 18.622], [3.13, 0.52, 16.192], [2.218, 8.286, 22.268], [7.466, 5.622, 23.372], [9.189, 2.81, 20.16], [4.024, 1.285, 14.687], [7.467, 6.874, 21.789], [7.34, 0.129, 17.922], [9.216, 8.285, 22.27], [5.907, 5.589, 19.745], [7.464, 4.15, 21.985], [5.713, 3.034, 22.274], [0.465, 9.4, 21.985], [9.214, 4.474, 23.8], [7.467, 0.369, 23.378], [7.464, 1.623, 21.797], [4.535, 9.03, 13.614], [0.466, 0.368, 23.379], [5.72, 9.722, 23.8], [2.216, 4.472, 23.802], [3.778, 1.378, 19.714], [6.168, 6.671, 15.436], [7.469, 9.403, 21.981], [2.224, 7.57, 20.055], [7.527, 6.72, 19.706], [7.451, 8.025, 18.057], [5.711, 1.666, 23.751], [9.2, 8.126, 20.066], [2.214, 6.914, 23.74], [0.384, 6.898, 19.525], [5.716, 6.917, 23.742], [3.965, 5.622, 23.37], [7.388, 1.433, 19.595], [3.962, 4.148, 21.982], [9.214, 9.72, 23.803], [9.217, 1.664, 23.751], [5.376, 0.343, 13.616], [5.496, 0.227, 19.676], [9.165, 9.384, 17.995], [2.213, 1.662, 23.753], [7.905, 6.838, 16.28], [5.713, 4.476, 23.796], [5.764, 9.262, 18.34], [3.557, 4.967, 18.952], [4.277, 4.294, 16.45], [2.214, 3.031, 22.277], [0.466, 6.873, 21.787], [3.966, 6.874, 21.787], [2.218, 9.72, 23.798], [8.825, 8.626, 15.995], [9.218, 6.915, 23.744], [9.986, 0.391, 16.772], [9.335, 0.311, 19.522], [0.466, 1.622, 21.795], [4.486, 7.639, 17.91], [5.785, 8.098, 20.143], [9.214, 3.034, 22.276], [4.085, 6.711, 19.644], [3.963, 1.623, 21.795], [5.719, 8.286, 22.268], [9.201, 5.557, 20.03], [3.968, 0.369, 23.378], [3.97, 9.402, 21.984], [7.593, 2.804, 18.095], [0.549, 1.379, 19.771], [0.466, 4.148, 21.985], [0.227, 2.572, 18.047], [4.163, 7.938, 15.588], [5.617, 4.101, 18.222], [5.787, 2.036, 12.476], [0.173, 8.103, 14.983], [7.854, 5.459, 17.842], [5.246, 4.737, 14.532], [2.211, 9.282, 15.635], [3.63, 6.371, 14.219], [3.692, 6.023, 10.626], [4.159, 7.179, 12.316], [4.746, 9.945, 16.759], [3.075, 8.47, 9.843], [1.652, 1.96, 16.093], [6.896, 0.32, 14.72], [9.138, 4.447, 13.947], [2.414, 3.844, 17.573], [3.768, 1.98, 17.826], [2.122, 0.237, 19.417], [7.629, 1.789, 16.003]]}, "structure_after_r2SCAN": {"cell_angstrom": [10.5, 10.5, 29.0], "elements": "O O O Si O Si O Si O O O Si Si O Si O Si O O Si O O O Si Si O O O Si Si O Si O Si O Si O Si O Si O O Si O Si O O O O Si O O O O O O O O O O Si O Si O Si O O O O O Si O O O O O Hf O Hf Hf Hf Hf O O O O Hf O O Hf O O Hf O O Hf O O Hf O O O Hf O O O O Hf O Hf Hf O O O Hf O Hf O Hf O Hf O O Hf O O O O O O O O O O Hf Hf O Hf O Hf O O Hf O O Eu Y O Eu O Y O O O Y O O O O Y Y O O Y", "tags": "00010110010111000001011011011100011010101001101101001010110000110101000111112111221121212222221222112111212122122211121211122221211211212212211211111111111111111111", "positions_angstrom": [[5.747, 2.725, 7.541], [1.735, 3.892, 5.572], [0.318, 4.396, 7.719], [6.225, 3.112, 9.023], [6.294, 5.914, 7.401], [3.594, 4.473, 10.236], [0.381, 4.401, 10.461], [0.259, 4.372, 6.092], [9.318, 0.576, 5.311], [5.568, 5.521, 12.152], [5.131, 6.697, 5.305], [9.93, 8.882, 11.442], [1.054, 4.888, 9.067], [10.05, 10.374, 12.132], [8.843, 1.992, 5.971], [10.344, 5.91, 5.688], [7.461, 5.685, 8.503], [9.013, 8.357, 5.951], [1.593, 8.544, 7.675], [6.897, 8.995, 10.842], [6.5, 4.325, 5.35], [5.733, 8.968, 9.671], [6.834, 3.78, 14.861], [5.953, 2.95, 5.952], [1.555, 8.05, 9.22], [10.172, 7.934, 12.695], [3.918, 0.04, 8.538], [1.177, 6.501, 9.113], [-0.129, 1.808, 16.18], [4.306, 8.972, 8.863], [9.634, 3.344, 5.481], [9.035, 6.769, 6.153], [1.346, 0.962, 8.343], [1.147, 3.781, 11.796], [2.792, 3.886, 11.588], [6.416, 5.857, 5.772], [0.531, 8.751, 10.242], [2.049, 9.017, 6.192], [6.797, 1.842, 9.845], [10.226, 0.905, 8.374], [8.191, 5.551, 12.209], [4.352, 7.884, 7.644], [3.193, 3.701, 6.3], [2.505, 4.203, 9.063], [6.91, 6.172, 11.548], [0.735, 9.336, 5.335], [7.092, 6.354, 9.916], [6.489, 7.792, 11.863], [9.304, 1.963, 7.54], [6.969, 1.578, 11.421], [8.743, 6.346, 7.725], [9.842, 10.011, 7.647], [0.555, 4.386, 13.139], [4.4, 3.028, 5.387], [8.484, 8.847, 10.61], [3.531, 5.275, 6.782], [4.971, 3.691, 9.853], [0.703, 2.191, 11.783], [7.236, 1.981, 5.636], [2.794, 10.474, 6.3], [9.833, 9.723, 6.047], [7.792, 6.409, 5.197], [9.917, 1.317, 11.44], [8.481, 1.989, 11.941], [3.943, 6.858, 6.408], [9.726, 1.049, 9.872], [7.516, 4.09, 8.82], [0.275, 5.239, 17.949], [2.828, 7.73, 5.594], [3.059, 2.506, 7.423], [2.815, 0.906, 7.652], [6.67, 10.434, 11.606], [-0.133, 8.043, 17.494], [5.411, 2.778, 19.662], [1.886, 2.792, 19.733], [9.333, 2.582, 15.23], [0.178, 5.668, 22.947], [9.249, 6.143, 15.117], [9.002, 4.23, 18.247], [2.881, 0.614, 15.888], [1.929, 8.332, 21.842], [7.177, 5.669, 22.947], [8.911, 2.872, 19.762], [3.793, 1.383, 14.396], [7.179, 6.921, 21.364], [7.101, 0.16, 17.602], [8.927, 8.332, 21.845], [5.586, 5.645, 19.333], [7.176, 4.197, 21.559], [5.424, 3.081, 21.849], [0.177, 9.447, 21.56], [8.926, 4.521, 23.374], [7.179, 0.416, 22.953], [7.175, 1.67, 21.372], [4.336, 9.13, 13.234], [0.178, 0.416, 22.954], [5.432, 9.769, 23.375], [1.927, 4.519, 23.377], [3.525, 1.494, 19.289], [5.922, 6.703, 15.043], [7.18, 9.45, 21.556], [1.926, 7.634, 19.652], [7.21, 6.742, 19.305], [7.149, 8.058, 17.694], [5.422, 1.713, 23.326], [8.918, 8.176, 19.638], [1.926, 6.961, 23.315], [0.099, 6.927, 19.128], [5.427, 6.964, 23.317], [3.676, 5.668, 22.945], [7.109, 1.496, 19.222], [3.674, 4.195, 21.557], [8.925, 9.768, 23.378], [8.929, 1.711, 23.326], [5.132, 0.434, 13.332], [5.204, 0.304, 19.294], [8.88, 9.403, 17.694], [1.925, 1.709, 23.328], [7.614, 6.891, 15.934], [5.425, 4.523, 23.371], [5.5, 9.324, 17.994], [3.23, 5.055, 18.554], [3.922, 4.489, 16.056], [1.925, 3.078, 21.852], [0.177, 6.92, 21.362], [3.678, 6.921, 21.362], [1.93, 9.766, 23.372], [8.516, 8.681, 15.698], [8.93, 6.962, 23.319], [9.893, 0.311, 16.51], [9.075, 0.371, 19.173], [0.177, 1.668, 21.37], [4.229, 7.708, 17.547], [5.5, 8.15, 19.757], [8.925, 3.081, 21.851], [3.791, 6.77, 19.244], [3.674, 1.67, 21.37], [5.43, 8.332, 21.843], [8.906, 5.615, 19.644], [3.68, 0.416, 22.953], [3.682, 9.448, 21.559], [7.309, 2.854, 17.738], [0.276, 1.452, 19.336], [0.177, 4.196, 21.56], [-0.113, 2.635, 17.644], [3.928, 7.981, 15.23], [5.289, 4.161, 17.777], [5.81, 2.145, 12.356], [-0.005, 8.191, 14.864], [7.538, 5.507, 17.492], [4.944, 4.736, 14.154], [2.009, 9.397, 15.332], [3.397, 6.448, 13.774], [3.774, 6.038, 10.295], [4.089, 7.288, 11.959], [4.47, 10.061, 16.487], [3.058, 8.474, 9.842], [1.402, 2.028, 15.765], [6.549, 0.27, 14.539], [9.001, 4.426, 13.794], [2.104, 3.945, 17.152], [3.612, 2.182, 17.44], [1.872, 0.392, 18.814], [7.294, 1.838, 15.685]]}, "run_times": ["melt and quench of 2 cells with the learned potential PET-MAD, 64 runs (164 atoms): 2,312 to 5,777 s each on 4 vCPUs (AMD EPYC, Intel Xeon).", "r²SCAN relaxation in VASP, 128 runs (164 atoms): 1,114 to 4,416 s each on 16 vCPUs (AMD EPYC, Intel Xeon).", "HSE06 single point in VASP, 4 runs (164 atoms): 1,417 to 2,151 s each on 16 vCPUs (AMD EPYC)."]}